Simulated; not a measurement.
{"formula": "SrCaPdAl", "space_group": "R3m", "property": "electric field gradients and quadrupole couplings", "method": {"name": "r²SCAN+rVV10", "program": "our DFT code", "known_error": "In our tests on 74 crystals, 83 quadrupole couplings of various elements lay typically 10% from the measured ones, and within 25% four times in five, though small ones can be far off."}, "notes": ["The gradients are for atoms at rest. Vzz is the tensor's principal value of largest size. A coupling is the size of eQVzz/h, for the isotope's tabulated quadrupole moment Q (Stone, IAEA, INDC(NDS)-0833, 2021).", "The gradient at Pd is what is left of large parts that cancel. In our repeats of gradients over 0.3 × 10²¹ V/m² that passed our other checks, our DFT code's and VASP's sizes differed by over a quarter at 3 of 36 sites of Pd and 12 of 55 of Pt."], "caution": "Some of these results are doubtful; see the notes after them.", "structure": {"cell": {"a": 4.327, "c": 23.382}, "sites": [["Sr", "3a", 0, 0, 0], ["Ca", "3a", 0, 0, 0.1778], ["Pd", "3a", 0, 0, 0.4278], ["Al", "3a", 0, 0, 0.7614]], "relaxed_in": "r²SCAN+rVV10", "starting_structure": "a calculated one from the Alexandria database"}, "values": {"sites": {"Sr": {"Vzz_1e21_V_per_m2": -1.68, "asymmetry": 0.0, "isotope": "87Sr", "quadrupole_coupling_size_MHz": 12.4, "highest_NQR_line_MHz": 2.07}, "Ca": {"Vzz_1e21_V_per_m2": 0.43, "asymmetry": 0.0, "isotope": "43Ca", "quadrupole_coupling_size_MHz": 0.421, "highest_NQR_line_MHz": 0.09}, "Pd": {"Vzz_1e21_V_per_m2": 3.79, "asymmetry": 0.0, "isotope": "105Pd", "quadrupole_coupling_size_MHz": 60.4, "highest_NQR_line_MHz": 18.1}, "Al": {"Vzz_1e21_V_per_m2": 2.8, "asymmetry": 0.0, "Vzz_axis": "along c", "isotope": "27Al", "quadrupole_coupling_size_MHz": 9.93, "highest_NQR_line_MHz": 2.98}}}, "ground_state": {"method": "r²SCAN+rVV10", "program": "our DFT code", "energy_above_hull_meV_per_atom": 88, "magnetic_order": "none"}, "notes_on_the_results": {"notes": ["By Löwdin's projections, Al's p orbital along the axis of Vzz holds 0.86 electrons, and the two across it 0.79 each on average. These counts move charge from anions to cations, so they compare only between sites with like neighbours, and to about 0.03 electron. In our tests an imbalance of under 0.2 electron followed the gradient poorly.", "At Sr, Ca and Pd, a coarser mesh of k-points may change the gradient by up to a quarter, or by 0.04 × 10²¹ V/m² where it is small."]}, "run_times": {"this_property": ["Our DFT code, r²SCAN+rVV10 single point with electric field gradients, 2 runs (4 atoms): 12 s (4,000 k-points) and 20 s (8,788 k-points) on 16 vCPUs (AMD EPYC).", "Our DFT code, r²SCAN+rVV10 single point (4 atoms, 2,025 k-points): 37 s on 4 vCPUs (AMD EPYC).", "Together these used 11 vCPU-minutes."]}}